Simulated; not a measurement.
{"property": "adsorption energy", "adsorbate": "CO", "adsorbate_name": "carbon monoxide", "adsorbate_formula": "CO", "surface": "bare TaC(100)", "series": ["Adsorption of CO on the bare (100) faces of cubic nitrides and carbides, changing the compound"], "definition": "The energy of the slab with one adsorbate, less those of the relaxed clean slab and the free adsorbate, so that a negative one means binding. It has no zero-point, thermal or spin–orbit term.", "method": "Plane-wave PAW DFT, with a dipole correction and Gaussian smearing of 0.2 eV, extrapolated to none. r²SCAN+rVV10 relaxed the slabs at a cutoff of 570 eV with a shifted 3×3 mesh, and their energies are single points with a shifted 4×4 mesh. rev-vdW-DF2, vdW-DF2 and RPBE each relaxed the lowest structure and its references again, with no search of its own (so a looser form may be lower in it) and with the slab scaled to its own lattice, at 510 eV (570 for vdW-DF2). The free adsorbate is in a box, at Γ with 0.01 eV of smearing. The DFT code's cutoffs are the middle of a smooth edge, and its single points have its search for lower electronic states. The slab's runs have no spin.", "slab": "The slab was cut from the bulk crystal, with 4 atomic layers. The lowest 2 are held at the bulk's places. Its cell has 52 Ta and 52 C, and one adsorbate on one side, which is 0.78 per nm².", "search": "The learned potential PET-MAD with D3 and another learned potential proposed poses from 208 starts and 24 further moves. DFT took a few steps in 8 trials, and went on to relax 3. The search was for the whole molecule, and didn't look for its reactions, whose products may lie much lower. Starts were put in contact, so a barrier may lie between the gas and a structure here.", "known_errors": "Against 5 measured energies of small molecules on RuO₂, IrO₂ and TiN, r²SCAN+rVV10 failed our check. It missed them by 0.47 eV on average (41% of their mean), mostly binding too strongly. The other methods' errors in the energies were 31% in rev-vdW-DF2, 17% in vdW-DF2 and 36% in RPBE. Against the RPA on its own structures, on Cu, Ru, Mo and TiN, r²SCAN+rVV10 bound molecules more strongly by 0.42 eV on average (44%, in 38 cases), and atoms and radicals by 0.45 eV (12%, in 17). rev-vdW-DF2 did so by 21% and 13%. In 70 random cases, two searches that were at least as thorough as this one differed by over 0.05 eV in five (by up to 1.2 eV, or about 50%), and in a sixth only one of them found a minimum with the molecule whole. So a lower structure is missed in a few per cent or more. In 25 cases, 1.3 to 2 times the area moved the energy by 0.02 eV on average (1%), and 0.19 at most. On ten metallic faces two more held layers moved CO's and O's energies by 0.06 eV on average (2%), and by 0.13 at most.", "adsorption_energy_eV": {"r²SCAN+rVV10": -1.27, "rev-vdW-DF2": -1.19, "vdW-DF2": -0.93, "RPBE": -0.83}, "agreement": "The 4 functionals agree on the sign. They span 0.44 eV, or 35% of r²SCAN+rVV10's value.", "log10_of_the_desorption_rate_per_s": {"about": "Only an estimate, which takes the binding energy for the barrier. Its prefactor of 1e15 per second is assumed, and could be off by two or three powers of ten. Each 0.1 eV of error in the energy is about another, and r²SCAN+rVV10 mostly binds too strongly, so the true rate is probably higher, and may lie outside the range. A reaction may come first.", "150 °C": {"r²SCAN+rVV10": 0, "range_over_the_functionals": [0, 5]}, "300 °C": {"r²SCAN+rVV10": 4, "range_over_the_functionals": [4, 8]}}, "in_r²SCAN+rVV10": {"geometry": {"about": "A bond here is a distance within 0.4 Å of the sum of two covalent radii, or 0.3 Å with H.", "binding": "Its C is bonded to 1 Ta of the surface.", "bonds_to_the_surface": {"adsorbate C to surface Ta (which had 5 C among its neighbours)": {"ang": [2.15], "bond_index_ICOBI": [0.7]}}, "height_of_its_lowest_C_over_the_outermost_C_and_Ta_ang": 2.17, "its_most_changed_bonds_free_and_adsorbed_ang": {"C–O": [[1.126, 1.142]]}, "largest_move_in_the_slab_but_for_H_ang": {"Ta": 0.11}, "shortest_distance_to_its_periodic_images_ang": 11.35}, "parts_of_the_energy_eV": {"straining_the_slab": 0.25, "straining_the_adsorbate": 0.02, "joining_the_two_in_those_shapes": -1.54}, "rVV10's_term_within_the_whole_eV": -0.13, "bader_charges_e": {"net_on_the_adsorbate's_atoms": -0.28, "at_its_closest_bonds_before_and_after": {"adsorbate C": [1.21, 0.9], "surface Ta (which had 5 C among its neighbours)": [1.98, 1.97]}}, "dipole_of_the_free_adsorbate_debye": 0.18, "work_function_clean_and_covered_eV": [3.62, 3.77], "d_band_centre_of_the_clean_site_from_the_fermi_level_eV": {"Ta": 0.38}, "vibrations": {"about": "Harmonic and unscaled. The slab is fixed. Modes against the surface are rough, and those under 100 cm⁻¹ aren't listed.", "free_per_cm": [2196], "adsorbed_per_cm": [2034, 403, 403, 330], "change_of_zero_point_energy_on_adsorption_eV": 0.07}, "other_relaxed_structures": [{"binding": "Its C is bonded to 1 C and 2 Ta of the surface; its O is bonded to 1 Ta of the surface.", "closest_bonds": ["adsorbate C to surface Ta (which had 5 C among its neighbours), 2.18 Å", "adsorbate O to surface Ta (which had 5 C among its neighbours), 2.08 Å"], "energy_from_the_same_zero_eV": -0.88}], "structure": {"about": "In Å, from the slab's nearest atom, with z along the outward normal.", "cell_ang": [[11.354, 0.0, 0.0], [0.0, 11.354, 0.0], [0.0, 0.0, 24.0]], "adsorbate": ["C 0.00 0.00 2.15", "O 0.00 0.00 3.29"], "nearest_atoms_of_the_slab": ["Ta 0.00 0.00 0.00", "C -0.44 2.21 0.07", "C -2.21 -0.44 0.07", "C 2.21 0.44 0.07", "C 0.44 -2.21 0.07", "Ta 1.76 2.64 -0.11", "Ta 2.63 -1.76 -0.11", "Ta -2.63 1.76 -0.11", "Ta -1.76 -2.63 -0.11", "C 0.00 0.00 -2.25"]}}, "as_the_other_functionals_relaxed_it": {"rev-vdW-DF2": {"lattice_longer_by_percent": 0.2, "bond_from_its_C_to_Ta_ang": 2.15}, "vdW-DF2": {"lattice_longer_by_percent": 2.3, "bond_from_its_C_to_Ta_ang": 2.2}, "RPBE": {"lattice_longer_by_percent": 0.9, "bond_from_its_C_to_Ta_ang": 2.17}}, "orbital_levels_from_the_vacuum_eV": {"about": "An empty level within 1.2 eV of the vacuum is left out.", "r²SCAN+rVV10": {"free_adsorbate": {"highest_filled": -9.43, "lowest_empty": -1.61}}}, "runs_below": "They are those on the slab with its adsorbate, and any that ran out of memory. The references' had like inputs, and are left out with their warnings. The first steps were stopped after six on purpose, which the DFT code can call a failure.", "run_times": ["run in the DFT code that needed more memory, 9 runs: 298 to 981 s each on 8 vCPUs (AMD EPYC, Intel Xeon).", "relaxations with a learned potential, and not DFT (106 atoms): 17 s on one shared H100.", "search for poses with the learned potential PET-MAD-S 1.6.0 and D3 (106 atoms): 388 s on 16 vCPUs (Intel Xeon).", "r²SCAN+rVV10 first steps from several poses in the DFT code, 2 runs (106 atoms): 1,464 to 1,772 s each on 16 vCPUs (AMD EPYC).", "r²SCAN+rVV10 relaxation, 2 runs (106 atoms): 551 to 699 s each on 16 vCPUs (AMD EPYC, Intel Xeon).", "r²SCAN+rVV10 forces at displaced structures, for vibrations, in the DFT code (106 atoms): 1,972 s on 16 vCPUs (Intel Xeon).", "run in the DFT code that needed more memory, 2 runs: 706 to 802 s each on 16 vCPUs (AMD EPYC, Intel Xeon).", "r²SCAN+rVV10 single point (106 atoms): 1,204 s on 32 vCPUs (Intel Xeon).", "r²SCAN+rVV10 single point (106 atoms): 433 s on 16 vCPUs (AMD EPYC).", "rev-vdW-DF2 relaxation (106 atoms): 432 s on 8 vCPUs (Intel Xeon).", "rev-vdW-DF2 single point (106 atoms): 155 s on 16 vCPUs (AMD EPYC).", "vdW-DF2 relaxation (106 atoms): 329 s on 16 vCPUs (AMD EPYC).", "vdW-DF2 single point (106 atoms): 262 s on 16 vCPUs (Intel Xeon).", "RPBE relaxation (106 atoms): 588 s on 8 vCPUs (Intel Xeon).", "RPBE single point (106 atoms): 226 s on 16 vCPUs (Intel Xeon)."]}